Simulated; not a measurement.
{"formula": "SrAl2Ge2O8", "space_group": "P-3", "property": "band gap", "method": {"name": "HSE06, without phonons or spin–orbit coupling, but for the values that name the coupling", "program": "dft"}, "notes": ["HSE06's band edges were sought on its k-mesh, at points where the ground state's bands lie at or near their edges, and where its own levels pointed to a narrower gap. So a place that symmetry doesn't fix is usually taken from those bands, and is only rough.", "Coordinates of k are in the reciprocal axes of the conventional cell."], "values": {"band_gap_eV": 5.73, "gap_type": "indirect", "valence_top_at": "near k = (0.67, −0.33, 0.42)", "conduction_bottom_at": "Γ", "least_direct_gap_eV": 5.86, "least_direct_gap_at": "Γ", "band_gap_with_spin_orbit_eV": 5.73}, "structure": {"cell": {"a": 5.314, "c": 7.766}, "sites": [["Sr", "1a", 0, 0, 0], ["Al", "2d", "1/3", "2/3", 0.2815], ["Ge", "2d", "1/3", "2/3", 0.7194], ["O", "2d", "1/3", "2/3", 0.5006], ["O", "6g", -0.0007, 0.392, 0.1964]], "relaxed_in": "r²SCAN", "starting_structure": "a calculated one, made by putting other elements into a structure from the Materials Project or the Crystallography Open Database and relaxing it with the learned potential PET-OMat"}, "ground_state": {"method": "r²SCAN", "program": "dft", "energy_above_hull_meV_per_atom": 12, "band_gap_eV": 4.56, "magnetic_order": "none"}, "notes_on_the_results": {"notes": ["Spin–orbit coupling doesn't change the gap in r²SCAN on this structure, and so is taken not to change HSE06's."], "on_the_method": {"known_error": "In our tests on crystals other than halides to which it gave 4 to 6 eV, HSE06 missed 14 measured band gaps by 0.4 eV on average, nearly always too narrow, and 28 edges of absorption by as much, either way."}}, "run_times": {"this_property": ["HSE06 single point with band energies (13 atoms, 24 k-points, bands at 1 k-point): 12 s on 16 vCPUs (AMD EPYC).", "r²SCAN+SOC single point with band energies (13 atoms, 48 k-points, with a search for the band edges over many further k-points): 8 s on 16 vCPUs (AMD EPYC).", "Together these used 5.3 vCPU-minutes.", "Of these, the runs added for a study of the band edges with spin–orbit coupling (methods run: r²SCAN+SOC) used 2.1 vCPU-minutes.", "A calculation may also rest on runs that weren't added for it."]}}